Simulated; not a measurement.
{"formula": "Pu2Rh3Al", "space_group": "R-3m", "property": "Bader charges", "method": {"name": "r²SCAN, with Bader's analysis of the density", "program": "our DFT code", "known_error": "In our tests on over 100 crystals, our DFT code's and VASP's mean charges of an element differed by 0.01 e in the median, and by about 0.3 e at most, in perchlorates, where our DFT code's match a calculation with all the electrons."}, "notes": ["Sites are numbered by element in the order of the structure's list, and are given only where an element's atoms differ by 0.05 e or more.", "A range is over the atoms of one site, which the magnetic order or its distortion makes unlike.", "A Bader charge is not an oxidation state: in a salt it's usually smaller, and in an alloy it also counts how the atoms share the space.", "Our own script averages the atoms' charges, and gives any maximum of the density on a bond between two like atoms of a non-metal or metalloid to those atoms.", "Electrons between the atoms, as in an electride, count as an atom's unless the density has a maximum there.", "The values leave out spin–orbit coupling.", "The remaining notes are on the crystal's structure and ground state.", "A partly filled 5f shell has several states in r²SCAN, and a calculation can end in one that is up to 0.1 eV per atom above the lowest, with another gap and another ranking of the magnetic orders. In our tests, r²SCAN's volumes for metals with moments on plutonium ran from 6% too small to 10% too large.", "The ground state's moments on plutonium are the spins alone, without the orbital moments that spin–orbit coupling brings. The real moments on plutonium, and their order, may be quite different, and in many such metals they vanish.", "DFT can miss strong correlation in the 5f bands of plutonium, so the real states at the Fermi level may be quite different.", "r²SCAN can give a metal moments that are too large, or that the real one lacks, and can choose the wrong order."], "caution": "The crystal's structure or ground state is in some doubt; see the notes after the results.", "values": {"mean_charges_e": {"Pu": 1.15, "Rh": -1.35, "Al": 1.74}, "charges_of_unlike_sites_e": {"Rh": {"from": -1.36, "to": -1.31}}, "mean_basin_volumes_Å3": {"Pu": 19.2, "Rh": 20.4, "Al": 6.8}}, "structure": {"cell": {"a": 5.672, "c": 11.448}, "sites": [["Pu", "6c", 0, 0, 0.3754], ["Rh", "9d", 0.5, 0, 0.5], ["Al", "3a", 0, 0, 0]], "relaxed_in": "r²SCAN", "starting_structure": "a guess, made by putting other elements into another crystal's structure, and relaxing or resizing it with learned potentials"}, "ground_state": {"method": "r²SCAN", "program": "our DFT code", "energy_above_hull_meV_per_atom": 0, "magnetic_order": "antiferromagnetic"}, "notes_on_the_results": {"notes": ["The remaining notes are on the crystal's structure and ground state.", "Learned potentials relaxed some other structures of this formula and put them higher, and DFT didn't calculate them, so one may still be lower.", "In its magnetic order, a distortion strains the crystal by up to 0.9% and shifts atoms by up to 0.03 Å, which is averaged out in the structure that is given."]}, "run_times": {"this_property": ["Our DFT code, r²SCAN single point with Bader charges (12 atoms, 500 k-points, spin-polarised): 98 s on 16 vCPUs (Intel Xeon)."]}}